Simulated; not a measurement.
{"formula": "Sr2Al2O5", "space_group": "Ima2", "property": "Seebeck coefficient against doping and temperature", "of": {"carriers": "electrons"}, "method": {"name": "Boltzmann equation at a constant relaxation time, on r²SCAN's bands with spin–orbit coupling", "program": "The DFT code and BoltzTraP2 26.3.1", "known_error": "In our only tests with gaps over 1 eV in r²SCAN, on three oxides and TiCoSb, whose gaps reach 2.2 eV, it fell short of all 14 measured coefficients, typically by a third."}, "notes": ["BoltzTraP2 interpolated the bands from 131 k-points that symmetry leaves distinct, and misses further points near the edges by about 1 meV.", "Each mass is that of one parabolic band with as many electrons and the same conductivity or Seebeck coefficient.", "The values without an axis are for grains of all orientations side by side.", "While one sign of carrier conducts, the coefficient depends on how the relaxation time changes with energy, and not on its length. The second set of values has scattering in proportion to the density of states, which in doped crystals missed measurements by more, nearly always falling short, and sometimes had the wrong sign.", "The highest power factor is sought among the dopings of 10¹⁷ to 10²¹ per cm³ that give the coefficient the carriers' own sign, and leave the Fermi level within 0.5 eV of the gap.", "Doping only moves the Fermi level in the static crystal's bands, which is crude at 10²¹ per cm³. Phonon drag and polarons are left out, and whether the crystal can be so doped or so heated isn't calculated.", "The remaining notes are on the crystal's structure and ground state.", "The gap in r²SCAN is typically 20 to 30% too narrow, by our tests."], "caution": "Some of these results are doubtful; see the notes after them.", "values": {"net_doping_per_cm3": [1e+18, 1e+19, 1e+20, 1e+21], "seebeck_coefficient_microvolt_per_K": {"300 K": [-402, -212, -69, null], "600 K": [-494, -298, -125, null], "900 K": [-549, -352, -168, null]}, "seebeck_coefficient_with_scattering_by_density_of_states_microvolt_per_K": {"300 K": [-350, -166, -40, null], "600 K": [-440, -246, -80, null], "900 K": [-491, -295, -114, null]}, "seebeck_coefficient_by_axis_microvolt_per_K": {"a": {"300 K": [-402, -211, -68, null], "600 K": [-492, -296, -122, null], "900 K": [-544, -347, -162, null]}, "b": {"300 K": [-403, -213, -70, null], "600 K": [-495, -300, -128, null], "900 K": [-552, -355, -173, null]}, "c": {"300 K": [-403, -212, -69, null], "600 K": [-495, -299, -126, null], "900 K": [-551, -354, -171, null]}}, "conductivity_over_relaxation_time_1e18_per_ohm_m_s": {"300 K": [0.055, 0.54, 5.0, null], "600 K": [0.052, 0.51, 4.8, null], "900 K": [0.048, 0.48, 4.5, null]}, "conductivity_over_relaxation_time_by_axis_1e18_per_ohm_m_s": {"a": {"300 K": [0.058, 0.57, 5.2, null], "600 K": [0.054, 0.53, 4.9, null], "900 K": [0.049, 0.49, 4.5, null]}, "b": {"300 K": [0.055, 0.54, 5.0, null], "600 K": [0.052, 0.52, 4.8, null], "900 K": [0.049, 0.48, 4.6, null]}, "c": {"300 K": [0.052, 0.52, 4.7, null], "600 K": [0.049, 0.49, 4.5, null], "900 K": [0.046, 0.46, 4.3, null]}}, "fermi_level_above_the_conduction_band_bottom_eV": {"300 K": [-0.06, 0.01, 0.15, null], "600 K": [-0.17, -0.04, 0.13, null], "900 K": [-0.3, -0.12, 0.1, null]}, "conductivity_mass_in_electron_masses": {"300 K": [0.51, 0.52, 0.57, null], "600 K": [0.55, 0.55, 0.59, null], "900 K": [0.59, 0.59, 0.63, null]}, "seebeck_mass_in_electron_masses": {"300 K": [0.49, 0.49, 0.51, null], "600 K": [0.5, 0.5, 0.51, null], "900 K": [0.51, 0.51, 0.52, null]}, "highest_power_factor_over_relaxation_time_1e10_W_per_m_K2_s": {"300 K": 2.8, "600 K": 7.5, "900 K": 13}, "doping_at_that_power_factor_per_cm3": {"300 K": 3e+19, "600 K": 8e+19, "900 K": 1e+20}, "seebeck_coefficient_at_that_power_factor_microvolt_per_K": {"300 K": -137, "600 K": -140, "900 K": -147}, "gap_of_these_bands_eV": 3.57}, "structure": {"cell": {"a": 14.867, "b": 5.547, "c": 5.423}, "sites": [["Sr", "8c", 0.1116, 0.0122, 0], ["Al", "4a", 0, 0, 0.4963], ["Al", "4b", 0.25, 0.572, 0.0237], ["O", "4b", 0.25, 0.6739, 0.33], ["O", "8c", 0.0072, 0.7478, 0.2474], ["O", "8c", 0.1414, 0.0489, 0.4858]], "relaxed_in": "r²SCAN", "starting_structure": "a calculated one from the Alexandria database"}, "ground_state": {"method": "r²SCAN", "program": "dft", "energy_above_hull_meV_per_atom": 52, "magnetic_order": "none"}, "notes_on_the_results": {"notes": ["The bands have a gap of 3.57 eV, against a gap of 3.57 eV without spin–orbit coupling.", "Within 0.3 eV of their bottom, the conduction bands have minima at Γ (one valley).", "A null Seebeck coefficient at one doping is where the Fermi level would lie over 0.5 eV beyond the gap, which wasn't calculated."]}, "run_times": {"this_property": ["r²SCAN+SOC single point with band energies, 3 runs (18 atoms, 36 k-points): from 13 s (bands at 17 k-points) to 45 s (bands at 102 k-points) on 16 vCPUs (AMD EPYC), summing to 78 s.", "BoltzTraP2, band interpolation and Boltzmann transport (18 atoms, 18 bands, 131 irreducible k-points): 8 s on 4 vCPUs (AMD EPYC).", "BoltzTraP2, band interpolation and search for valleys (18 atoms, 18 bands, 131 irreducible k-points): 3 s on 4 vCPUs (AMD EPYC).", "Together these used 22 vCPU-minutes."]}}